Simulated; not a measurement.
{"formula": "Li3Ge2Cl7", "space_group": "Cmc2_1", "property": "spin–orbit splittings at the band edges", "method": {"name": "r²SCAN with spin–orbit coupling", "program": "dft", "known_error": "In our tests on 11 semiconductors with no atom heavier than tellurium, r²SCAN's split-off energies were typically 5% under the measured ones (in Carrier and Wei, arXiv:cond-mat/0403409), while its gaps are usually too narrow, and its spin splittings have had only one test against measurement (Sakano et al., arXiv:1205.3005)."}, "notes": ["The bands, and so the gap, were made self-consistent with spin–orbit coupling, with no atom moved.", "Coordinates of k are in the reciprocal axes of the conventional cell.", "The remaining notes are on the crystal's structure and ground state.", "The gap of a halide in r²SCAN is typically 25 to 35% too narrow, by our tests."], "values": {"r²SCAN_gap_without_the_coupling_eV": 3.8, "r²SCAN_gap_with_the_coupling_eV": 3.77, "valence_top_at": "Γ", "conduction_bottom_at": "near k = (0.98, 0.23, 0.21)", "valence_spin_splitting_meV": 0, "valence_spin_splitting_coefficient_α_eV_Å": 0.05, "conduction_spin_splitting_meV": 52}, "structure": {"cell": {"a": 22.803, "b": 6.61, "c": 7.16}, "sites": [["Li", "4a", 0, 0.2109, 0], ["Li", "8b", 0.1957, 0.2985, 0.0395], ["Ge", "8b", 0.1059, 0.2443, 0.497], ["Cl", "4a", 0, 0.0888, 0.689], ["Cl", "8b", 0.0837, 0.4166, 0.1089], ["Cl", "8b", 0.1537, 0.1075, 0.7637], ["Cl", "8b", 0.2066, 0.3688, 0.4004]], "relaxed_in": "r²SCAN", "starting_structure": "a calculated one from the Alexandria database"}, "ground_state": {"method": "r²SCAN", "program": "dft", "energy_above_hull_meV_per_atom": 58, "magnetic_order": "none"}, "notes_on_the_results": {"notes": ["Without the coupling, neither edge is a threefold level that lies clear of the other bands, so no split-off energy is given.", "Spins at the valence edge: the band's two branches lie within 1 meV of each other. Near Γ they part by 2αk, with a linear coefficient α of 0.05 eV Å along [1 0 0], under 0.05 along [0 1 0], and next to nothing at right angles to both. The spins turn the opposite way to k as k goes round the point, in Dresselhaus's pattern. Their component along any one axis makes up at most 83% of their squared length, with each direction of k weighted by its splitting squared. Rashba's pattern makes up 13% of the spins' squared length, with the same weights.", "Spins at the conduction edge: the band's two branches lie 52 meV apart, with their spins along [1 0 0]. The edge is a valley away from the k-points at which time reversal makes them meet, so it has no linear coefficient. Of such points the band comes nearest to the edge at the zone-boundary point k = (1, 0, 0), 101 meV higher, near which its branches part by 2αk, with α of 0.76 eV Å along [0 1 0], 0.19 along [1 0 0], and next to nothing at right angles to both."]}, "run_times": {"this_property": ["r²SCAN+SOC single point with band energies (24 atoms, 20 k-points, with a search for the band edges over many further k-points): 2.4 min on 16 vCPUs (Intel Xeon)."]}}